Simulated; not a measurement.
{"formula": "CaCu2P4", "space_group": "Fddd", "property": "optical response and colour of a metal", "method": {"name": "r²SCAN", "program": "dft", "known_error": "In our tests on 21 metals, its reflectance near 633 nm missed the measured one by 4 percentage points in the median, but by 19 to 28 in copper, TiN and AuAl₂, and in an earlier test by 38 in VN."}, "notes": ["The spectrum is that of independent particles, without local fields or spin–orbit coupling. The free electrons' damping isn't calculated, but taken as 0.1 eV. The transitions between bands are smeared by 0.1 eV, and their lifetimes, which would smooth peaks and dips, are left out.", "A reflectance is a flat surface's at normal incidence, and the colour is that of its mirror reflection in daylight. They and ε are means over polarisations. The film is free-standing and has that mean ε, and the sunlight is AM1.5G. The sphere is far smaller than the wavelength, and a value for a range is a mean over photon energy.", "r²SCAN puts the filled d bands of Cu too high, so any transitions from them begin too low, in a true metal by some tenths of an eV.", "The lowest plasmon is taken as the first energy at which ε₁ rises through zero with an ε₂ under 2, or under 5 if that zero is sharp. The strongest peak of energy loss can lie far higher. Over 8 eV ε₁ often grazes zero, so the plasmon can be many eV wide, and another zero could have counted. Its energy hasn't been tested against measurement."], "structure": {"origin_choice": 2, "cell": {"a": 5.248, "b": 9.541, "c": 19.56}, "sites": [["Ca", "8a", 0.125, 0.125, 0.125], ["Cu", "16g", 0.125, 0.125, 0.4984], ["P", "32h", 0.0499, 0.3066, 0.5737]], "relaxed_in": "r²SCAN", "starting_structure": "a guess, made by putting other elements into another crystal's structure, and relaxing or resizing it with learned potentials"}, "values": {"unscreened_plasma_energy_of_free_electrons_eV": 1.55, "least_unscreened_plasma_energy_over_polarisations_eV": 1.4, "polarisation_of_plasmon_and_onset": "along b", "lowest_plasmon_eV": 17.49, "interband_onset_eV": null, "reflectance_percent": {"450 nm": 44, "550 nm": 42, "633 nm": 38, "650 nm": 38}, "permittivity_at_633_nm": {"ε1": 16, "ε2": 7.0}, "interband_ε2": {"0.5 eV": 8.2, "0.75 eV": 6.4, "1 eV": 5.4, "1.25 eV": 5.4, "1.5 eV": 5.6, "2 eV": 7.2, "3 eV": 16, "5 eV": 8.5}, "colour_CIELAB": {"L*": 71, "a*": -3, "b*": -2, "C*": 4}, "sunlight_absorbed_by_an_opaque_piece_percent": 62, "daylight_through_a_10_nm_film_percent": 32, "width_of_hyperbolic_range_eV": 0.0, "absorption_of_a_small_sphere_in_water_um2_per_um3": {"400 to 700 nm": 7.3, "700 to 1350 nm": 2.7}, "mean_interband_ε2_from_800_to_2500_nm": 5.9}, "ground_state": {"method": "r²SCAN", "program": "dft", "energy_above_hull_meV_per_atom": 35, "magnetic_order": "none"}, "notes_on_the_results": {"notes": ["The free electrons' plasma energy is 1.55 eV (1.5 along a, 1.8 along b and 1.4 along c). The plasmon is given for light polarised along b, where the crystal conducts best. That polarisation's ε₁ first rises through zero at 0.57 eV, but with an ε₂ of 8.4 that is too damped to count as a plasmon. The lowest zero that is sharp, or has little loss, is the plasmon at 17.49 eV.", "Up to 8 eV, the mean ε₂ of the transitions between bands has a local peak of 16 at 3.1 eV. For light polarised along b, the ε₂ of the transitions between bands is already over 1 at 0.3 eV, the lowest energy that is looked at, so no onset is given. A clear window, in which it stays under 1 just above the plasmon, is looked for only where the plasmon lies under 5 eV.", "At 633 nm, depending on the polarisation, it reflects 39% along a, 37% along b and 39% along c, a contrast of 2 points.", "The absorption of a small sphere of it in water has no strong, clear peak between 0.5 and 5 eV, but rises to 57 μm² per μm³ by 5 eV. The sphere's plasmon needs ε₁ near −3.5 and a small ε₂.", "From 4.94 eV to 5.76 eV, ε₁ is negative for one polarisation and positive for another, and that is the widest of several such stretches. But to count as hyperbolic it has to be larger in size than ε₂ in both, and no such range is 0.05 eV wide. Within that stretch it comes nearest at 5.51 eV, where ε is −0.87 + 7.1i along a, 0.85 + 7.0i along b and −0.49 + 7.6i along c."]}, "run_times": {"this_property": ["r²SCAN single point with independent-particle optics (14 atoms, 320 k-points, 160-point k-mesh for the optics, 152 bands, k·p interpolation between the k-points): 37 s on 16 vCPUs (AMD EPYC)."]}}